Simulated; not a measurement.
{"formula": "CaSn2Cl6", "space_group": "P2_1/c", "property": "relaxed structure and formation energy", "method": {"name": "r²SCAN+rVV10", "program": "dft"}, "notes": ["The values with spin–orbit coupling rest on a further run, with no atom moved. All the others leave it out.", "The hull is built from a list of measured and predicted phases of these elements, in the same method. Most of those were relaxed by a learned potential and then loosely by DFT, which in a few left the potential's cell as it was.", "A label such as Cl1 counts that element's sites, in the structure's order.", "The formation energy is relative to fcc Ca, grey Sn and Cl₂ molecules.", "Our list of phases has no other structure of this formula, so none was compared.", "The gap of a halide in r²SCAN+rVV10 is typically 25 to 35% too narrow, by our tests."], "caution": "Some of these results are doubtful; see the notes after them.", "values": {"formation_energy_eV_per_atom": -1.727, "energy_above_hull_meV_per_atom": 22, "cohesive_energy_eV_per_atom": 3.62, "band_gap_eV": 3.67, "gap_is_direct": false, "least_direct_gap_eV": 3.94, "density_g_per_cm3": 3.36, "volume_Å3_per_atom": 26.89, "magnetic_order": "none", "formation_energy_with_spin_orbit_eV_per_atom": -1.72, "band_gap_with_spin_orbit_eV": 3.6, "least_direct_gap_with_spin_orbit_eV": 3.86, "dimensions_of_bonding": 3, "is_polar": false, "nearest_neighbours_Å": {"Sn–Cl": 2.65, "Ca–Cl": 2.74}, "neighbours": {"Ca": "6 Cl (2 at 2.74 and 4 at 2.75 Å) [CaCl₆ octahedron, angles 78 to 102°]", "Sn": "6 Cl (3 at 2.65 to 2.67 and 3 at 3.09 to 3.12 Å)", "Cl1": "2 Sn at 2.67 and 3.12 Å and 1 Ca at 2.75 Å", "Cl2": "2 Sn at 2.66 and 3.10 Å and 1 Ca at 2.74 Å", "Cl3": "2 Sn at 2.65 and 3.09 Å and 1 Ca at 2.75 Å"}, "lowest_mixture_of_other_formulas": [{"formula": "SnCl2", "space_group": "Pnma", "share_of_atoms": 0.667, "formation_energy_eV_per_atom": -1.218, "structure_is_from": "the Materials Project"}, {"formula": "CaCl2", "space_group": "Pbca", "share_of_atoms": 0.333, "formation_energy_eV_per_atom": -2.808, "structure_is_by_analogy": true}], "energy_above_that_mixture_meV_per_atom": 22}, "structure": {"cell": {"a": 7.342, "b": 5.192, "c": 14.561, "beta": 119.32}, "sites": [["Ca", "2a", 0, 0, 0], ["Sn", "4e", 0.3271, -0.0781, 0.8307], ["Cl", "4e", 0.0941, 0.2624, 0.8646], ["Cl", "4e", 0.28, 0.2472, 0.1813], ["Cl", "4e", 0.3679, 0.7382, 0.544]], "relaxed_in": "r²SCAN+rVV10", "before_relaxation": {"source": "a calculated one from the Alexandria database", "space_group": "P2_1/c", "cell": {"a": 7.336, "b": 6.572, "c": 14.145, "beta": 120.15}, "sites": [["Ca", "2a", 0, 0, 0], ["Sn", "4e", 0.3209, 0.0052, 0.8215], ["Cl", "4e", 0.0613, 0.2384, 0.8567], ["Cl", "4e", 0.3012, 0.2243, 0.1729], ["Cl", "4e", 0.3452, 0.7117, 0.5219]]}}, "notes_on_the_results": {"notes": ["DFT reaches this structure both by itself and after a learned potential has taken the relaxation's first steps. No distortion of lower symmetry was looked for, except any that an order of spins or orbitals brings, so the crystal may be unstable against one.", "The crystal's relaxation moved far from the starting structure.", "Through its 6 Cl, Ca shares edges with 4 Sn, and corners with 4 Sn. Through its 6 Cl, Sn shares edges with 2 Ca and 1 Sn, and corners with 2 Ca and 4 Sn (Sn–Cl–Sn 117 to 118°).", "The CaCl₂ in the mixture lies 10 meV per atom below a measured form, which is in space group Pnnm (COD 1011280).", "No moments survive from a start with parallel spins.", "The band gap is indirect, from a point near k = (0, 0.4, 0) to the zone-boundary point k = (0.5, 0, 0). The least direct gap lies at the zone-boundary point k = (0.5, 0, 0). Here k is in the reciprocal axes of the conventional cell."], "on_the_method": {"known_error": "On compounds with a large volume per atom in our tests, it missed measured formation enthalpies by 0.06 eV per atom and volumes by 1.7% on average. Its competing phases and elements may have used any of our builds. Put on one zero, their energies agreed within 0.13 meV per atom in nine of ten, but about one magnetic run in fifty ended in another state."}}, "run_times": {"relaxation_and_ground_state": ["The learned potential PET-MAD, first guess at the structure, which DFT may not use (18 atoms): 17 s on 4 vCPUs (AMD EPYC).", "r²SCAN+rVV10 single point, 3 runs (18 atoms): from 8 s to 15 s (both of those: 18 k-points, spin-polarised) on 16 vCPUs (Intel Xeon), summing to 33 s.", "r²SCAN+rVV10 single point (18 atoms, 12 k-points): 17 s on 4 vCPUs (Intel Xeon).", "r²SCAN+rVV10 relaxation, 4 runs (18 atoms): from 9 s (24 k-points, 2 steps) to 19 s (18 k-points, 7 steps) on 16 vCPUs (Intel Xeon), summing to 48 s.", "r²SCAN+rVV10 single point with band energies, 3 runs (18 atoms, 24 k-points): from 7 s (bands at 25 k-points) to 9 s (bands at 9 k-points) on 16 vCPUs, summing to 25 s.", "r²SCAN+rVV10+SOC single point with band energies (18 atoms, 12 k-points, bands at 13 k-points): 11 s on 16 vCPUs (AMD EPYC).", "Together these used 33 vCPU-minutes."]}}